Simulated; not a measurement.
{"formula": "CsPmCr2O8", "space_group": "P-3m1", "property": "effective masses", "method": {"name": "r²SCAN without spin–orbit coupling or phonons, as the bare bands' conductivity masses, averaged over each edge's carriers at 300 K", "program": "Our DFT code and BoltzTraP2 26.3.1"}, "notes": ["A carrier's mass is the harmonic mean over directions.", "The distance to the next band is the least at one k-point, among the states within 0.1 eV of the edge.", "Real 4f levels, which are left out, can lie within the gap, and then take the place of a band edge.", "The remaining notes are on the crystal's structure and ground state.", "Pm is calculated as trivalent, with its 4f electrons held in the core, so their moment and levels are left out. Its PAW file is pslibrary's, regenerated with an added f projector that was set by agreement with VASP.", "The gap in r²SCAN is usually too narrow, but the 4f levels that are left out, above all Pr's and Tb's, can really lie inside a wide gap, and make the real one narrower still."], "caution": "Some of these results are doubtful; see the notes after them.", "values": {"electron_mass_mₑ": 1.9, "electron_masses_by_direction_mₑ": {"in the ab plane": 1.5, "along c": 4.6}, "electron_density_of_states_mass_mₑ": 3.0, "effective_density_of_conduction_states_at_300_K_per_cm3": 1.3e+20, "conduction_bottom_at": "Γ", "distance_to_the_next_conduction_band_eV": 0.0, "hole_mass_mₑ": 4.5, "hole_masses_by_direction_mₑ": {"in the ab plane": 3.3, "along c": 19}, "hole_density_of_states_mass_mₑ": 6.6, "effective_density_of_valence_states_at_300_K_per_cm3": 4.2e+20, "valence_top_at": "Γ", "distance_to_the_next_valence_band_eV": 0.03}, "structure": {"cell": {"a": 5.84, "c": 8.333}, "sites": [["Cs", "1a", 0, 0, 0], ["Pm", "1b", 0, 0, 0.5], ["Cr", "2d", "1/3", "2/3", 0.2599], ["O", "2d", "1/3", "2/3", 0.0683], ["O", "6i", 0.179, 0.821, 0.325]], "relaxed_in": "r²SCAN", "starting_structure": "a calculated one from the Alexandria database"}, "ground_state": {"method": "r²SCAN", "program": "our DFT code", "energy_above_hull_meV_per_atom": 0, "magnetic_order_without_4f_moments": "none"}, "notes_on_the_results": {"notes": ["Two bands meet at the conduction bottom, to within 5 meV."], "on_the_method": {"known_error": "We have no test on bands as narrow as its holes', whose masses depend strongly on the functional, and whose real carriers often hop as small polarons."}}, "run_times": {"this_property": ["Our DFT code, r²SCAN single point with band energies, 3 runs (12 atoms, 48 k-points): from 7 s (bands at 1 k-point) to 15 s (bands at 45 k-points) on 4 vCPUs (Intel Xeon), summing to 34 s.", "Our DFT code, r²SCAN single point with band energies, 3 runs (12 atoms, 48 k-points): from 10 s (bands at 164 k-points) to 19 s (bands at 320 k-points) on 16 vCPUs (Intel Xeon), summing to 41 s.", "BoltzTraP2, band interpolation and Boltzmann transport (12 atoms, 10 bands, 220 irreducible k-points): 6 s on 4 vCPUs (AMD EPYC).", "Together these used 14 vCPU-minutes."]}}